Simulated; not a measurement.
{"formula": "CaAu2Al3", "space_group": "C2/m", "property": "orbital make-up of the electronic states", "method": {"name": "r²SCAN, with Löwdin's projections of the states", "program": "our DFT code", "known_error": "In our tests on 61 crystals, our DFT code and VASP agreed within 0.05 eV on a centre and 1 point on a share nine times in ten, but another choice of orbitals often changes a share by 10 to 60% of itself, and typically moves a centre by 0.1 eV, or by 0.3 for an early metal's d and 0.7 for a metal's p."}, "notes": ["Our DFT code projects the states on free atoms' orbitals, made orthogonal by Löwdin's method, and our own script averages over energy, so counts and shares are approximate.", "A shell's centre is the mean energy of the middle 80% of its filled states, over all its element's atoms, and its marks are the means around their 10% and 90% points. Its count includes its share of the bonds, so a formally empty shell has one too.", "Energies are from the Fermi level, and states are counted down to −12 eV, or −17 for Al 3p. A shell may have gaps between its marks, so its centre is a mean and needn't be a level. Weight in a distant band can pull a mark far out, and the centre too.", "Densities of states are of both spins, and are converged to about 5%, except beside narrow peaks and in dips. Those at the Fermi level are averaged over about 0.1 eV, so beside a steep edge they take in its tail.", "The rest of the states lies in shells that aren't named, such as most elements' outer s, or in no orbital, as between the atoms. Most metals' empty p shells aren't projected on, so their neighbours' counts and shares take in part of that weight.", "The empty d shell of Ca is projected on for the shares, and not for the counts.", "The d shell of Ca is wide enough to take in part of the neighbours' states, so its weight at the Fermi level can be too high.", "These states are calculated without spin–orbit coupling, which would split Au 5d."], "structure": {"cell": {"a": 16.853, "b": 4.203, "c": 10.328, "beta": 107.34}, "sites": [["Ca", "2a", 0, 0, 0], ["Ca", "4i", 0.1563, 0, 0.7042], ["Au", "4i", 0.1998, 0, 0.1284], ["Au", "4i", 0.3578, 0, 0.5432], ["Au", "4i", 0.4725, 0, 0.2174], ["Al", "2d", 0, 0.5, 0.5], ["Al", "4i", 0.0415, 0, 0.3595], ["Al", "4i", 0.2125, 0, 0.3863], ["Al", "4i", 0.3272, 0, 0.0339], ["Al", "4i", 0.3719, 0, 0.7998]], "relaxed_in": "r²SCAN", "starting_structure": "a calculated one from the Alexandria database"}, "values": {"filled_shells": {"Au 5d": {"electrons_per_atom": 9.6, "centre_eV": -5.7, "lower_mark_eV": -7.0, "upper_mark_eV": -4.4}, "Al 3p": {"electrons_per_atom": 2.5, "centre_eV": -3.53, "lower_mark_eV": -7.8, "upper_mark_eV": -0.6}}, "states_at_the_fermi_level_per_eV_per_atom": 0.35, "mean_states_per_eV_per_atom_in_ranges_from_the_fermi_level": {"−1.5 to 0 eV": 0.38, "−0.3 to 0 eV": 0.36, "0 to 0.3 eV": 0.29, "0 to 1.5 eV": 0.27}, "shares_at_the_fermi_level_percent": {"Al 3p": 53, "Ca 3d": 18, "Au 5d": 8, "the rest": 21}, "states_at_the_fermi_level_per_eV_per_atom_of_its_element": {"Ca 3d": 0.38, "Au 5d": 0.081, "Al 3p": 0.37}}, "ground_state": {"method": "r²SCAN", "program": "our DFT code", "energy_above_hull_meV_per_atom": 23, "magnetic_order": "none"}, "notes_on_the_results": {"notes": ["Within 1.5 eV of the Fermi level the density of states, per eV and atom and averaged over about 0.1 eV, is highest (0.42) at −0.70 eV. Within 1.5 eV of the Fermi level it is lowest (0.23) at +1.30 eV."]}, "run_times": {"this_property": ["Our DFT code, r²SCAN single point with density of states, 2 runs (18 atoms, 324 k-points, 1,792-point k-mesh for the density of states): 1.7 to 1.9 min each on 16 vCPUs (AMD EPYC).", "Of these, the runs added for the analysis of the shells (methods run: r²SCAN) used 27 vCPU-minutes.", "Of these, the runs added for the analysis of the Fermi level (methods run: r²SCAN) used 30 vCPU-minutes.", "A calculation may also rest on runs that weren't added for it."]}}